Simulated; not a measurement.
{"formula": "LiYF4", "space_group": "I4_1/a", "property": "the gap and the moments in a hybrid functional", "method": {"name": "a hybrid functional, starting from the crystal as relaxed in r²SCAN", "program": "dft", "settings": {"hybrid": "B3LYP"}, "run_in": "B3LYP", "as_run": ["The DFT code calculated the crystal as relaxed in r²SCAN, with no atom moved, in B3LYP, which has 20% exact exchange at every range, with parameters fitted to molecules."], "in_general": "Bands and any moments are made self-consistent in the hybrid from the ground state's magnetic order, with atoms held and without spin–orbit coupling. The less a crystal screens, the more exact exchange it needs. In our tests against 125 nonmagnetic solids' measured gaps, HSE06 was mostly nearer where PBE0 gave under 5 eV, which averaged 0.5 too wide. PBE0 was nearer above. Beyond 6.5 eV both fell short. The DFT code gives the levels and the moments, and our own scripts find the band edges among them."}, "notes": ["The DFT code calculated the crystal as relaxed in r²SCAN, with no atom moved, in B3LYP, which has 20% exact exchange at every range, with parameters fitted to molecules."], "values": {"band_gap_by_B3LYP_in_eV": 10.58}, "structure": {"origin_choice": 2, "cell": {"a": 5.158, "c": 10.728}, "sites": [["Li", "4a", 0, 0.25, 0.125], ["Y", "4b", 0, 0.25, 0.625], ["F", "16f", 0.1636, 0.0306, 0.7941]], "relaxed_in": "r²SCAN", "starting_structure": "a measured one from the Crystallography Open Database"}, "notes_on_the_results": {"notes": ["Band gap (B3LYP): 10.58 eV, indirect, from the zone-boundary point k = (0, 0, 1) to Γ. The least direct gap is 10.60 eV, at Γ. r²SCAN's own gap is 8.92 eV, and its least direct gap is 8.96 eV. Here k is in the reciprocal axes of the conventional cell."]}, "run_times": {"this_calculation": ["B3LYP single point with band energies (12 atoms, 32 k-points, bands at 5 k-points): 24 s on 16 vCPUs (Intel Xeon)."]}}